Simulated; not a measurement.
{"material": "amorphous Zn₇₉In₁₃Sn₈ oxide", "nominal_atomic_percent": {"In": 6.06, "O": 53.38, "Sn": 3.73, "Zn": 36.83}, "how_its_cells_were_made": "The learned potential PET-MAD-S 1.6 cooled 6 melts of about 100 atoms (starting temperature 2200 to 2600 K) at 48 to 170 K/ps, with its pressure corrected to DFT's, to 45% of their starting temperature, and then to 300 K in a few ps. VASP, in r²SCAN+rVV10 without spin, then relaxed each glass's atoms and volume at 0 K. Springs kept the hot anions from pairing. So fast a quench leaves more disorder than a real glass has, and the composition may really crystallise or unmix.", "cell": "Number 3 of 6. One cell's values scatter about the glass's.", "atoms_in_the_cell": {"In": 6, "O": 52, "Sn": 3, "Zn": 37}, "structure": {"method": "A learned potential's quench, last relaxed in r²SCAN+rVV10 by our DFT code.", "cubic_cell_side_angstrom": 10.707, "positions_angstrom": {"In": [[1.43, 10.67, 9.21], [9.34, 9.43, 8.42], [8.91, 4.24, 7.61], [2.07, 7.71, 8.37], [10.67, 3.2, 10.46], [4.05, 10.0, 0.67]], "O": [[10.01, 5.5, 9.51], [9.4, 4.31, 1.11], [8.79, 10.11, 10.4], [5.48, 7.18, 7.93], [2.58, 2.02, 6.81], [0.76, 6.54, 6.95], [6.97, 9.27, 2.09], [2.13, 9.65, 7.45], [7.84, 10.5, 7.26], [4.89, 10.28, 7.07], [6.19, 1.87, 9.02], [8.11, 7.8, 9.08], [2.21, 4.79, 4.66], [7.21, 4.99, 8.71], [3.85, 3.0, 3.78], [2.67, 5.79, 9.0], [0.85, 1.24, 0.16], [3.65, 8.84, 2.38], [3.24, 8.23, 10.31], [3.0, 10.54, 4.54], [8.94, 8.04, 4.17], [1.54, 4.0, 1.25], [3.89, 3.23, 10.32], [8.87, 7.18, 0.88], [3.3, 7.24, 6.55], [6.79, 4.32, 0.76], [0.83, 2.18, 4.05], [6.63, 6.11, 3.37], [5.76, 9.56, 10.2], [9.02, 2.83, 9.25], [0.49, 8.69, 9.48], [3.38, 0.52, 9.73], [0.23, 9.96, 2.48], [8.33, 5.85, 6.27], [10.1, 5.43, 3.95], [6.43, 1.8, 1.56], [1.21, 8.08, 4.39], [7.8, 3.44, 3.78], [1.36, 3.29, 8.91], [5.96, 8.78, 4.97], [6.02, 0.71, 4.19], [0.84, 7.0, 1.59], [3.55, 0.97, 1.91], [9.09, 1.42, 1.89], [9.98, 8.73, 6.57], [10.52, 0.56, 8.06], [10.65, 3.74, 6.6], [3.77, 5.66, 1.61], [8.69, 0.51, 4.4], [7.6, 2.77, 6.76], [6.33, 6.89, 0.22], [4.4, 3.96, 7.21]], "Sn": [[7.99, 3.09, 1.88], [8.09, 5.63, 10.45], [7.5, 8.66, 0.24]], "Zn": [[2.89, 4.88, 10.69], [3.26, 2.83, 8.51], [3.35, 3.45, 5.62], [7.5, 0.27, 2.73], [7.31, 6.76, 7.64], [7.67, 2.03, 5.05], [2.88, 4.44, 2.85], [4.72, 9.76, 3.84], [10.57, 7.21, 10.57], [5.01, 7.67, 9.71], [10.14, 0.07, 0.86], [8.88, 9.63, 5.35], [4.84, 8.35, 6.49], [0.15, 5.22, 2.17], [5.26, 0.2, 8.82], [1.06, 9.09, 6.0], [2.52, 1.5, 3.61], [8.12, 1.42, 8.32], [10.31, 0.94, 3.43], [6.12, 3.43, 7.83], [3.23, 0.26, 6.43], [6.45, 10.52, 5.94], [2.64, 2.02, 0.55], [4.15, 5.79, 7.58], [0.37, 3.93, 4.72], [9.9, 6.89, 5.68], [5.69, 5.82, 1.79], [8.1, 5.32, 4.3], [5.11, 1.91, 2.94], [0.63, 2.11, 7.31], [10.38, 8.0, 2.91], [0.95, 4.99, 8.05], [2.76, 7.34, 1.36], [1.97, 9.47, 3.21], [5.73, 2.76, 10.66], [7.09, 7.92, 3.56], [1.99, 6.54, 5.31]]}}, "density": {"method": "The volume that VASP's r²SCAN+rVV10 gave after the learned potential's quench.", "known_error": "It was 4% from the measured density (root mean square) in 45 oxide glasses and dense films.", "g_per_cm3": 5.81}, "thermal_conductivity": {"method": "Calculated by the harmonic theory of Allen and Feldman, in r²SCAN+rVV10 without spin, by our plane-wave PAW DFT code. That relaxed the cell's atoms again at its volume, to 0.003 eV/Å, and found its force constants by perturbation theory, at 500 eV and Γ. They were interpolated to 4×4×4 wavevectors, with the long-ranged forces of the Born charges. A mode's diffusivity sums its couplings to the others by the heat flux, and we gave that sum's delta function a Gaussian's standard deviation of 0.95 meV, which is four spacings of the lower half of the modes. The modes have Bose–Einstein statistics, and the structure is frozen at every temperature. Anharmonicity, the long free paths of sound waves, any electrons' heat and a film's interfaces are left out.", "known_error": "It usually reads low, and it failed its check on films. For about 55 bulk oxide glasses at room temperature, it gave a median 0.8 of the measured value, and 0.65 to 1.1 for eight in ten. About a quarter of those were measured as diffusivities, which we multiplied by our own heat capacities. For 19 oxide and nitride films the median was 0.8 too, but that range was 0.5 to 1.6, and it predicted the changes between one laboratory's films no better than assuming none. In–Zn and In–Ga–Zn oxides read 0.45 to 0.75, and no oxide of Hf or Zr could be checked. Other temperatures are nearly unchecked, and the cold values can be much lower still, as Si₃N₄'s was at 100 K.", "at_300_k_w_per_m_k": 0.781, "along_x_y_and_z_at_300_k_w_per_m_k": [0.75, 0.813, 0.78], "by_temperature_w_per_m_k": {"100 K": 0.469, "150 K": 0.599, "200 K": 0.684, "250 K": 0.742, "300 K": 0.781, "400 K": 0.828, "500 K": 0.853, "600 K": 0.867}}, "dielectric_response": {"method": "Perturbation theory in r²SCAN+rVV10 by our DFT code, on a shifted 2×2×2 mesh, with the ions' part from the harmonic modes at Γ. One soft mode can dominate that part in a cell.", "known_error": "These weren't themselves checked against measurements. In 356 oxide cells both constants were a median 2% above those of a method in VASP, whose static constant erred by about 25% against measured oxides. That one was 1.6 to 1.8 times too high for five of nine films with much La or Zr, and only 0.4 to 0.6 of the four highest measured constants, those of Nb₂O₅, SrTa₂O₆, LaLuO₃ and a bismuth borate.", "electronic_dielectric_constant": 4.34, "static_dielectric_constant": 14.1, "mean_born_charges_e": {"In": 3.14, "O": -2.08, "Sn": 3.92, "Zn": 2.09}}, "notes_on_the_results": {"remarks": ["2 of the 6 melts showed Bragg peaks at first, and ended amorphous only when cooled again, faster."]}, "run_times": ["r²SCAN+rVV10 relaxation, perturbation theory with a field and Allen–Feldman sums in our DFT code (98 atoms): 600 s on 16 vCPUs (AMD EPYC)."]}